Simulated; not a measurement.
{"formula": "Ni5Zn2GeB2", "space_group": "P4/mbm", "property": "orbital make-up of the electronic states", "method": {"name": "r²SCAN, with Löwdin's projections of the states", "program": "our DFT code", "known_error": "In our tests on 61 crystals, our DFT code and VASP agreed within 0.05 eV on a centre and 1 point on a share nine times in ten, but another choice of orbitals often changes a share by 10 to 60% of itself, and typically moves a centre by 0.1 eV, or by 0.3 for an early metal's d and 0.7 for a metal's p."}, "notes": ["Our DFT code projects the states on free atoms' orbitals, made orthogonal by Löwdin's method, and our own script averages over energy, so counts and shares are approximate.", "A shell's centre is the mean energy of the middle 80% of its filled states, over all its element's atoms, and its marks are the means around their 10% and 90% points. Its count includes its share of the bonds, so a formally empty shell has one too.", "In our tests against measurement (in arXiv:1505.05245 and arXiv:2007.11150), r²SCAN put the d states of Zn and Cd 1.6 to 3.2 eV too high.", "Energies are from the Fermi level, and states are counted down to −12 eV, or −17 for Zn 3d, Ge 4s, Ge 4p and B 2p. A shell may have gaps between its marks, so its centre is a mean and needn't be a level. Weight in a distant band can pull a mark far out, and the centre too.", "Densities of states are of both spins, and are converged to about 5%, except beside narrow peaks and in dips. Those at the Fermi level are averaged over about 0.1 eV, so beside a steep edge they take in its tail.", "The rest of the states lies in shells that aren't named, such as most elements' outer s, or in no orbital, as between the atoms. Most metals' empty p shells aren't projected on, so their neighbours' counts and shares take in part of that weight."], "structure": {"cell": {"a": 8.598, "c": 2.828}, "sites": [["Ni", "2c", 0, 0.5, 0.5], ["Ni", "8j", 0.0697, 0.219, 0.5], ["Zn", "4g", 0.1759, 0.6759, 0], ["Ge", "2a", 0, 0, 0], ["B", "4g", 0.377, 0.877, 0]], "relaxed_in": "r²SCAN", "starting_structure": "a calculated one from the Alexandria database"}, "values": {"filled_shells": {"Ni 3d": {"electrons_per_atom": 8.9, "centre_eV": -2.56, "lower_mark_eV": -4.8, "upper_mark_eV": -1.2}, "Zn 3d": {"electrons_per_atom": 10.0, "centre_eV": -7.74, "lower_mark_eV": -8.1, "upper_mark_eV": -7.0}, "Ge 4s": {"electrons_per_atom": 1.5, "centre_eV": -10.04, "lower_mark_eV": -12.6, "upper_mark_eV": -5.1}, "Ge 4p": {"electrons_per_atom": 3.3, "centre_eV": -4.77, "lower_mark_eV": -8.8, "upper_mark_eV": -1.3}, "B 2p": {"electrons_per_atom": 2.9, "centre_eV": -5.08, "lower_mark_eV": -8.3, "upper_mark_eV": -1.6}}, "states_at_the_fermi_level_per_eV_per_atom": 0.44, "mean_states_per_eV_per_atom_in_ranges_from_the_fermi_level": {"−1.5 to 0 eV": 0.5, "−0.3 to 0 eV": 0.48, "0 to 0.3 eV": 0.39, "0 to 1.5 eV": 0.3}, "shares_at_the_fermi_level_percent": {"Ni 3d": 58, "B 2p": 16, "Ge 4p": 6, "Ge 4s": 1, "the rest": 18}, "states_at_the_fermi_level_per_eV_per_atom_of_its_element": {"Ni 3d": 0.51, "Zn 3d": 0.011, "Ge 4s": 0.055, "Ge 4p": 0.27, "B 2p": 0.35}}, "ground_state": {"method": "r²SCAN", "program": "our DFT code", "energy_above_hull_meV_per_atom": 64, "magnetic_order": "none"}, "notes_on_the_results": {"notes": ["Within 1.5 eV of the Fermi level the density of states, per eV and atom and averaged over about 0.1 eV, is highest (1.29) at the lower end of that range. Within 1.5 eV of the Fermi level it is lowest (0.19) at +1.00 eV."]}, "run_times": {"this_property": ["Our DFT code, r²SCAN single point with density of states (20 atoms, 208 k-points, 1,472-point k-mesh for the density of states): 98 s on 16 vCPUs (Intel Xeon)."]}}